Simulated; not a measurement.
{"formula": "Dy2O3", "space_group": "C2/m", "property": "point defect", "of": {"defect": "interstitial H"}, "method": {"name": "r²SCAN supercell at one k-point, searched from several starting structures in PBEsol, corrected for its size, and set against HSE06's band edges", "program": "VASP 6.6.1, with our DFT code for the band edges and the permittivity, and pydefect 0.10.1 for the correction", "known_error": "Hydrogen's levels were 0.07 eV from measured ones on average in eight semiconductors, though in wide gaps it came out deep where a shallow state is also seen; formation energies were 0.5 eV off for Schottky and Frenkel pairs, nearly all in halides, and a like calculation of neutral oxygen vacancies was 0.8 eV off."}, "notes": ["Charges from +1 to −1 were calculated, in a supercell of 75 atoms whose images lie 10.2 Å apart. There, at one mean-value k-point, away from Γ, VASP relaxed twelve defect structures with PBEsol, and then, with r²SCAN, the best at each charge that the defect held. A relaxation stops, often at its first step in the second functional, once it is predicted to gain under 4 meV more in the first or 8 meV in the second, and that gain is counted. One that runs out of steps may have up to 50 meV left. The size correction (after Kumagai and Oba) uses a static permittivity of 18 to 28 by axis.", "Aligned by the mean electrostatic potential, HSE06's valence-band top lies 0.72 eV below r²SCAN's, and its conduction-band bottom 0.26 eV above r²SCAN's, whose gap is 4.58 eV with the supercell's settings. The 4f electrons of Dy are held in the core, so any band edge, level or trapping that they would bring is left out. Unless it is said below, a deep level stays put while those edges move, so its depth changes by that edge's shift.", "Only its likeliest places were calculated, so a lower one may have been missed. Only the nearest neighbours are listed, so longer bonds may be left out. HSE06 often makes so wide a gap too narrow, by a few tenths of an eV or, in the widest, by over 2 eV, so levels may lie further from one edge or both than is given, and one just inside the true gap may be missed. The edges' error also passes into the formation energies of charged states, and of those with a shallow or localised carrier.", "The remaining notes are on the crystal's structure and ground state.", "Dy is calculated as trivalent, with its 4f electrons held in the core, so their moment and levels are left out. Its PAW file is pslibrary's, regenerated with an added f projector that was set by agreement with VASP.", "The gap in r²SCAN is usually too narrow, but the 4f levels that are left out, above all Pr's and Tb's, can really lie inside a wide gap, and make the real one narrower still."], "caution": "The crystal's structure or ground state is in some doubt; see the notes after the results.", "structure": {"cell": {"a": 13.91, "b": 3.486, "c": 8.596, "beta": 100.07}, "sites": [["Dy", "4i", 0.135, 0, 0.487], ["Dy", "4i", 0.1907, 0, 0.1373], ["Dy", "4i", 0.4669, 0, 0.1869], ["O", "2a", 0, 0, 0], ["O", "4i", 0.0287, 0, 0.6564], ["O", "4i", 0.2941, 0, 0.3764], ["O", "4i", 0.3251, 0, 0.0299], ["O", "4i", 0.3721, 0, 0.7175]], "relaxed_in": "r²SCAN", "starting_structure": "a calculated one from the Open Quantum Materials Database"}, "values": {"host_band_gap_eV": 5.56, "stable_charges": [1, -1], "transition_levels": [{"charges": "+1/-1", "above_valence_band_eV": 3.35, "below_conduction_band_eV": 2.21}], "formation_energy_with_fermi_level_at_valence_band_top_eV": {"+1": -1.53, "-1": 5.16}, "formation_energy_with_fermi_level_in_mid_gap_eV": 1.25, "growth_for_these_energies": {"favours_the_defect": "most", "chemical_potentials_from_elements_at_0_K_eV": {"H": -0.71}, "in_equilibrium_with": ["H₂ gas at 1000 K and 1 bar"]}}, "ground_state": {"method": "r²SCAN", "program": "our DFT code", "energy_above_hull_meV_per_atom": 27, "magnetic_order_without_4f_moments": "none"}, "notes_on_the_results": {"notes": ["The level (+1/−1) takes more than one electron at once (negative U), and there the charge 0 lies 1.20 eV higher.", "At a charge of +1, it has 1 O at 1.09 Å. At a charge of −1, it has 8 O at 2.37 to 2.83 Å and 6 Dy at 2.40 to 2.61 Å.", "With the Fermi level at the valence-band top, the formation energy is 3.02 eV at a charge of 0. By these runs that charge is never stable.", "H₂ is taken as no richer than at 1000 K and 1 bar, and all else is at 0 K. Steam and hydrogen's other gaseous compounds are counted only as solids at 0 K, so in a crystal that hydrogen reduces easily the true formation energy is higher. With the Fermi level less than 1.53 eV above the valence-band top, or less than 0.40 eV below the conduction-band bottom, its energy is below zero, so it would form until it had pushed the Fermi level back.", "The remaining notes are on the crystal's structure and ground state.", "The crystal lies 27 meV per atom above another structure of this formula, one from the Materials Project in space group Ia-3."]}, "run_times": {"this_property": ["Our DFT code, r²SCAN single point (15 atoms, 60 k-points): 9 s on 4 vCPUs (AMD EPYC).", "Our DFT code, HSE06 single point with band energies (15 atoms, 36 k-points, bands at 4 k-points): 94 s on 16 vCPUs (AMD EPYC).", "Our DFT code, r²SCAN single point with band energies (15 atoms, 108 k-points, bands at 4 k-points): 11 s on 4 vCPUs (AMD EPYC).", "Our DFT code, r²SCAN DFPT Γ-point phonons, permittivity and Born charges with their ground state (15 atoms, 60 k-points, 80-point k-mesh for the field's response in a reduced basis, 192-point k-mesh for the sum of the electric susceptibility): 12 min on 16 vCPUs (Intel Xeon).", "pydefect, finite-size charge corrections, 12 runs: 2 to 3 s each on 4 vCPUs (AMD EPYC), summing to 28 s.", "Its runs, timed or not, include those on the perfect crystal, and any on an element, but not those behind its hull of competing phases."]}}